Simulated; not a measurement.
{"property": "adsorption energy", "adsorbate": "benzotriazole", "adsorbate_name": "benzotriazole", "adsorbate_formula": "C6H5N3", "surface": "bare Cu₂O(111)", "series": ["Adsorption of aromatic rings on bare Cu₂O(111), changing the ring", "Adsorption of benzotriazole on bare oxides, changing the oxide"], "definition": "The energy of the slab with one adsorbate, less those of the relaxed clean slab and the free adsorbate, so that a negative one means binding. It has no zero-point, thermal or spin–orbit term.", "method": "Plane-wave PAW DFT, with a dipole correction and Gaussian smearing of 0.01 eV, extrapolated to none. r²SCAN+rVV10 relaxed the slabs at a cutoff of 570 eV with the Γ point. rev-vdW-DF2, RPBE-D3, HSE06-D3 and ωB97M-V are self-consistent single points on those structures, at 510 eV (570 for ωB97M-V). D3 is the dftd3 library's, with zero damping for RPBE and Becke–Johnson damping for HSE06. The free adsorbate is in a box, at Γ, relaxed from a conformer that the learned potential OrbMol chose. The DFT code's cutoffs are the middle of a smooth edge, and its single points have its search for lower electronic states. The slab's runs have no spin, and that with the adsorbate was tested for a magnetic state.", "slab": "The slab was cut from the bulk crystal, with 4 trilayers, of which the lowest 2 are held. Its back is bare and relaxed. Its cell has 32 O and 64 Cu, and one adsorbate on one side, which is 0.81 per nm².", "search": "The learned potential PET-MAD with D3 and another learned potential proposed poses from 240 starts and 64 further moves. DFT took a few steps in 10 trials, and went on to relax 4. The search was for the whole molecule, and didn't look for its reactions, whose products may lie much lower. Starts were put in contact, so a barrier may lie between the gas and a structure here.", "known_errors": "Against 25 measured energies of small molecules on bare MgO, TiO₂ and ZnO, r²SCAN+rVV10 passed our check. It missed them by 0.12 eV on average (20% of their mean), always binding too strongly, and changes between like cases by 0.08 eV (23%). The other methods' errors in the energies were 9% in rev-vdW-DF2, 17% in RPBE-D3, 24% in HSE06-D3 and 19% in ωB97M-V. In 76 adsorptions of molecules on silicon and, less often, its oxide and nitride, mostly weak ones, the mean differences from our values corrected to CCSD(T) were 8% (0.05 eV) for r²SCAN+rVV10, 10% for rev-vdW-DF2, 12% for ωB97M-V, 15% for RPBE-D3 and 17% for HSE06-D3. In 70 random cases, two searches that were at least as thorough as this one differed by over 0.05 eV in five (by up to 1.2 eV, or about 50%), and in a sixth only one of them found a minimum with the molecule whole. So a lower structure is missed in a few per cent or more. In 25 cases, 1.3 to 2 times the area moved the energy by 0.02 eV on average (1%), and 0.19 at most. In 27 cases on nine crystalline faces, a slab half as thick again moved it by 0.01 eV on average (1%) and 0.08 at most, but on rutile TiO₂(110) the thickness moved it by up to 0.3 eV (12%).", "notes": ["This is the stoichiometric face, whose singly bonded Cu have sunk sideways, 1.6 Å from their sites, and move easily. A face without them may be more stable, and wasn't tried.", "Relaxed again without the adsorbate, the slab ended 0.12 eV below its first form in r²SCAN+rVV10, and the energies count from that lower one. The search was then made again on the lowered slab, and its counts are of that second one."], "adsorption_energy_eV": {"r²SCAN+rVV10": -1.91, "rev-vdW-DF2": -1.75, "RPBE-D3": -1.8, "HSE06-D3": -2.02, "ωB97M-V": -2.01}, "agreement": "The 5 functionals agree on the sign. They span 0.27 eV, or 14% of r²SCAN+rVV10's value.", "log10_of_the_desorption_rate_per_s": {"about": "Only an estimate, which takes the binding energy for the barrier. Its prefactor of 1e16 per second is assumed, and could be off by two or three powers of ten. Each 0.1 eV of error in the energy is about another, and r²SCAN+rVV10 mostly binds too strongly, so the true rate is probably higher, and may lie outside the range. A reaction may come first.", "150 °C": {"r²SCAN+rVV10": -7, "range_over_the_functionals": [-8, -5]}, "300 °C": {"r²SCAN+rVV10": -1, "range_over_the_functionals": [-2, 1]}}, "in_r²SCAN+rVV10": {"geometry": {"about": "A bond here is a distance within 0.4 Å of the sum of two covalent radii, or 0.3 Å with H.", "binding": "1 of its N is bonded to 1 Cu of the surface. It donates 1 hydrogen bond.", "bonds_to_the_surface": {"adsorbate N (which had bonds to 2 N) to surface Cu (which had bonds to 1 O)": {"ang": [1.85], "bond_index_ICOBI": [0.38]}}, "hydrogen_bonds_ang": [{"adsorbate N–H···O": 1.68}], "height_of_its_lowest_N_over_the_outermost_O_ang": 1.26, "its_most_changed_bonds_free_and_adsorbed_ang": {"N–H": [[1.005, 1.047]], "C–N": [[1.376, 1.365], [1.358, 1.35]], "N–N": [[1.288, 1.298], [1.359, 1.351]]}, "angles_free_and_adsorbed_deg": {"at its bonded N": [[108.7], [111.3]]}, "largest_move_in_the_slab_but_for_H_ang": {"Cu": 1.02}, "shortest_distance_to_its_periodic_images_ang": 7.79}, "parts_of_the_energy_eV": {"straining_the_slab": 0.45, "straining_the_adsorbate": 0.1, "joining_the_two_in_those_shapes": -2.46}, "rVV10's_term_within_the_whole_eV": -0.3, "bader_charges_e": {"net_on_the_adsorbate's_atoms": 0.05, "at_its_closest_bonds_before_and_after": {"adsorbate N (which had bonds to 2 N)": [-0.05, -0.2], "surface Cu (which had bonds to 1 O)": [0.33, 0.58]}}, "dipole_of_the_free_adsorbate_debye": 4.06, "shift_of_the_vacuum_level_on_adsorption_eV": -1.11, "other_relaxed_structures": [{"binding": "2 of its C are each bonded to 1 Cu of the surface. It donates 1 hydrogen bond.", "closest_bonds": ["adsorbate C (which had bonds to 2 C and 1 H) to surface Cu (which had bonds to 1 O), 2.12 Å", "adsorbate C (which had bonds to 2 C and 1 H) to surface Cu (which had bonds to 1 O), 2.12 Å"], "energy_from_the_same_zero_eV": -1.55}], "structure": {"about": "In Å, from the slab's nearest atom, with z along the outward normal.", "cell_ang": [[11.965, 0.0, 0.0], [-5.982, 10.362, 0.0], [0.0, 0.0, 30.0]], "adsorbate": ["C -3.12 1.44 5.65", "C -1.86 0.82 5.58", "C -1.26 0.50 4.37", "C -1.99 0.84 3.23", "N -1.74 0.70 1.91", "N -2.78 1.22 1.22", "N -3.70 1.68 2.01", "C -3.25 1.47 3.29", "C -3.84 1.78 4.52", "H -3.54 1.66 6.62", "H -1.35 0.57 6.50", "H -0.30 0.02 4.32", "H -0.93 0.34 1.35", "H -4.80 2.26 4.56"], "nearest_atoms_of_the_slab": ["O 0.00 0.00 0.00", "Cu -2.81 1.25 -0.64", "Cu 0.06 1.69 -0.67", "Cu -1.16 -1.16 -0.83", "Cu 1.52 -0.75 -0.68", "Cu -5.59 0.92 -0.79", "Cu -4.31 3.93 -0.65", "O -2.61 1.38 -2.46", "Cu -4.13 -1.55 -0.81", "O -5.64 -0.79 -0.19", "O -5.65 2.74 -1.08", "Cu -1.55 4.37 -0.71"]}}, "orbital_levels_from_the_vacuum_eV": {"about": "A thin slab's edges differ from a thick crystal's, and may be those of either face. An empty level within 1.2 eV of the vacuum is left out.", "r²SCAN+rVV10": {"free_adsorbate": {"highest_filled": -6.32, "lowest_empty": -2.14}, "clean_slab_on_the_mesh": {"highest_filled": -5.03, "lowest_empty": -4.17}, "with_the_adsorbate_on_the_mesh": {"highest_filled": -3.92, "lowest_empty": -3.03, "shares_of_those_on_the_adsorbate": [0.0, 0.01]}}, "HSE06": {"free_adsorbate": {"highest_filled": -6.76, "lowest_empty": -1.8}, "clean_slab_on_the_mesh": {"highest_filled": -5.62, "lowest_empty": -3.61}, "with_the_adsorbate_on_the_mesh": {"highest_filled": -4.51, "lowest_empty": -2.5, "shares_of_those_on_the_adsorbate": [0.0, 0.01]}}}, "runs_below": "They are those on the slab with its adsorbate, and any that ran out of memory. The references' had like inputs, and are left out with their warnings. The first steps were stopped after six on purpose, which the DFT code can call a failure.", "run_times": ["relaxations with a learned potential, and not DFT, 2 runs (110 atoms): 23 to 51 s each on one shared H100.", "search for poses with the learned potential PET-MAD-S 1.6.0 and D3, 2 runs (110 atoms): 1,989 to 1,998 s each on 16 vCPUs (AMD EPYC).", "r²SCAN+rVV10 first steps from several poses in the DFT code, 6 runs (110 atoms): 308 to 669 s each on 8 vCPUs (AMD EPYC, Intel Xeon).", "r²SCAN+rVV10 relaxation, 8 runs (110 atoms): 42 to 933 s each on 8 vCPUs (AMD EPYC, Intel Xeon).", "r²SCAN+rVV10 single point, 5 runs (110 atoms): 524 to 1,129 s each on 8 vCPUs (AMD EPYC, Intel Xeon).", "run in the DFT code that needed more memory, 2 runs: 379 to 931 s each on 8 vCPUs (AMD EPYC, Intel Xeon).", "r²SCAN+rVV10 single point (110 atoms): 318 s on 16 vCPUs (Intel Xeon).", "rev-vdW-DF2 and RPBE single points (110 atoms): 124 s on 8 vCPUs (Intel Xeon).", "HSE06 single point (110 atoms): 2,121 s on 8 vCPUs (Intel Xeon).", "ωB97M-V single point (110 atoms): 1,814 s on 16 vCPUs (AMD EPYC)."]}